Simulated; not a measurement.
{"formula": "Sc6Au5Ga", "space_group": "Cmmm", "property": "plasma frequency and Fermi velocity", "method": {"name": "r²SCAN", "program": "The DFT code and BoltzTraP2 26.3.1", "known_error": "In our tests on 28 metals, its plasma frequencies missed the measured ones by 13% in the median and were mostly too high, most of all in the magnets Fe and FeSn, at 1.7 and 2.6 times the measured."}, "notes": ["BoltzTraP2 interpolated the bands from 1050 irreducible k-points. The sums over the Fermi surface are at 300 K, without spin–orbit coupling. The plasma frequency is Drude's, unscreened. All electrons are taken to have one mean free path λ, which isn't calculated. Correlations that make electrons heavier are left out."], "values": {"plasma_frequency_eV": 3.31, "rms_fermi_velocity_1e5_m_per_s": 3.88, "resistivity_times_mean_free_path_1e-16_ohm_m2": 18.9, "lowest_plasma_frequency_eV": 2.94, "highest_plasma_frequency_eV": 3.61, "resistivity_times_mean_free_path_along_best_axis_1e-16_ohm_m2": 16.8, "resistivity_times_mean_free_path_along_worst_axis_1e-16_ohm_m2": 23.2}, "structure": {"cell": {"a": 4.75, "b": 14.376, "c": 6.792}, "sites": [["Sc", "4k", 0, 0, 0.2431], ["Sc", "8n", 0, 0.3327, 0.2529], ["Au", "2b", 0.5, 0, 0], ["Au", "4i", 0, 0.1725, 0], ["Au", "4j", 0, 0.1527, 0.5], ["Ga", "2c", 0.5, 0, 0.5]], "relaxed_in": "r²SCAN", "starting_structure": "a calculated one from the Alexandria database"}, "ground_state": {"method": "r²SCAN", "program": "dft", "energy_above_hull_meV_per_atom": 4, "magnetic_order": "none"}, "notes_on_the_results": {"notes": ["The plasma frequency is 3.61 eV along c, 3.34 along a and 2.94 along b, with a root mean square of 3.31. On their own k-mesh, these sums have 0.54 states per eV and atom at the Fermi level.", "The resistivity times λ is 16.8 × 10⁻¹⁶ Ω m² along c, 17.9 along a and 23.2 along b, with a harmonic mean of 18.9."]}, "run_times": {"this_property": ["r²SCAN single point with band energies, 7 runs (12 atoms, 192 k-points): from 11 s (bands at 70 k-points) to 39 s (bands at 1,050 k-points) on 16 vCPUs (AMD EPYC), summing to 2.5 min.", "BoltzTraP2, band interpolation and Boltzmann transport, 4 runs (12 atoms): from 5 s (8 bands, 70 irreducible k-points) to 11 s (9 bands, 1,050 irreducible k-points) on 4 vCPUs (AMD EPYC), summing to 28 s.", "Together these used 41 vCPU-minutes."]}}